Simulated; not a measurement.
{"formula": "Rb2Sc2UTe6", "space_group": "C2/m", "property": "magnetic ground state among collinear orders", "method": {"name": "r²SCAN+rVV10", "program": "dft", "known_error": "On compounds of Ce, Yb and the actinides in our tests, it told rightly whether a magnet has a net moment or is an antiferromagnet in 29 of 41, and gave moments to 30 of 43 that have no magnetic order. Its competing phases and elements may have used any of our builds. Put on one zero, their energies agreed within 0.13 meV per atom in nine of ten, but about one magnetic run in fifty ended in another state."}, "notes": ["The moments are spins alone, and a site's is that within a sphere whose radius is about 0.4 of its atom's shortest bond.", "A label such as Te1 counts that element's sites, in the structure's order.", "A partly filled 5f shell has several states in r²SCAN, and a calculation can end in one that is up to 0.1 eV per atom above the lowest, with another gap and another ranking of the magnetic orders.", "The moments on uranium are the spins alone, without the orbital moment, which opposes the spin and is usually as large or larger. The real moments on uranium, and their order, may be quite different, or they may vanish.", "Spin–orbit coupling, which is left out, splits the 5f bands of uranium, and may change the band gap markedly.", "With moments on an open 5f shell, the gap in r²SCAN+rVV10 was typically one to two thirds of HSE06's in our tests, both without spin–orbit coupling, which may narrow them."], "caution": "Some of these results are doubtful; see the notes after them.", "values": {"magnetic_order": "antiferromagnetic", "kind_of_order_is_decided_in_this_method": true, "net_moment_μB_per_formula_unit": 0.0, "site_moments_μB": {"U": [2.16, -2.16], "Te1": [0.03, -0.03], "Te2": [0.03, -0.03]}, "list_of_orders": [{"order": "the ground state's order (spins opposed in half of the U–U pairs at 7.42 Å, all at 7.44 Å and all at 8.92 Å)", "energy_meV_per_magnetic_atom": -5.4}, {"order": "spins opposed in half of the U–U pairs at 7.42 Å, all at 7.44 Å and none at 8.92 Å", "energy_meV_per_magnetic_atom": -5.4}, {"order": "spins opposed in all of the U–U pairs at 7.42 Å, none at 7.44 Å and all at 8.92 Å", "energy_meV_per_magnetic_atom": -4.9}, {"order": "spins opposed in all of the U–U pairs at 7.42 Å, none at 7.44 Å and none at 8.92 Å", "energy_meV_per_magnetic_atom": -4.9}, {"order": "parallel spins", "energy_meV_per_magnetic_atom": 0}]}, "structure": {"cell": {"a": 7.44, "b": 12.834, "c": 8.924, "beta": 105.44}, "sites": [["Rb", "4g", 0, 0.1631, 0], ["Sc", "4h", 0, 0.3328, 0.5], ["U", "2c", 0, 0, 0.5], ["Te", "4i", 0.2853, 0, 0.3057], ["Te", "8j", 0.2373, 0.1707, 0.6947]], "relaxed_in": "r²SCAN+rVV10", "starting_structure": "a calculated one from the Alexandria database"}, "ground_state": {"method": "r²SCAN+rVV10", "program": "dft", "energy_above_hull_meV_per_atom": 18}, "notes_on_the_results": {"notes": ["By their coarse meshes of k-points, the list's energies can be several meV off.", "Spins are opposed in half of the U–U pairs at 7.42 Å and in all at 7.44 Å. The spins form alternating (1 1 −1) layers, 5.7 Å apart. With its spins parallel, the net moment is 2.00 μB per formula unit, which counts the spin outside the spheres too.", "This is the lowest state found from seven collinear starts. The list's distances and energies, per U, are from rougher runs with fewer k-points, on the structure relaxed from parallel spins. With the full k-points, and relaxed only where that promised a gain, this state lies 2.2 meV per U below parallel spins. Relaxing this order promised next to no gain, so its structure is the one to which the parallel start relaxed. The list leaves out further states, from 0.0 up.", "Its bands and formation energy have no values with spin–orbit coupling, since the further runs for that didn't find the crystal's gap again, even without the coupling.", "The sizes of their spin moments in μB with the coupling, and in brackets without it, are: U 2.01 (2.16)."]}}